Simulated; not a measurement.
{"formula": "TiSi2", "space_group": "Fddd", "property": "an error bar on a formation energy", "method": {"name": "BEEF-vdW's ensemble, starting from the crystal as relaxed in r²SCAN", "program": "VASP 6.6.1", "settings": {"compare": "elements"}, "run_in": "BEEF-vdW", "as_run": ["Energies in BEEF-vdW, by VASP. Each spread is one standard deviation over its ensemble of functionals, with the structures and densities held.", "The crystal was relaxed again in BEEF-vdW, without spin, as its ground state had no moments, and its volume grew by 0.6%."], "by_quantity": ["formation energy: BEEF-vdW, with its ensemble's spread"], "in_general": "The crystal, its elements and competing phases are relaxed in BEEF-vdW, a trained functional with an ensemble of variants (Wellendorff et al., 2012). Of our 124 nonmagnetic compounds, 65% had a measured enthalpy within one spread. BEEF-vdW's formation enthalpies were 0.18 eV per atom too shallow for insulators, 0.12 for carbides, nitrides and borides, and about right for intermetallics. The spread misses errors that all variants share, as in NiO. VASP gives the energies, their parts, forces and stresses, and ASE makes the ensemble's members from the parts. Our own scripts step the structures to their minima, take differences between phases, and work out the members' spread and shares."}, "notes": ["Energies in BEEF-vdW, by VASP. Each spread is one standard deviation over its ensemble of functionals, with the structures and densities held.", "It wasn't set against any competing phase."], "values": {"formation_energy_in_BEEF-vdW_in_eV_per_atom": -0.531, "spread_of_the_formation_energy_over_BEEF-vdW's_ensemble_in_eV_per_atom": 0.237}, "structure": {"origin_choice": 2, "cell": {"a": 4.777, "b": 8.228, "c": 8.523}, "sites": [["Ti", "8a", 0.125, 0.125, 0.125], ["Si", "16f", 0.125, 0.4624, 0.125]], "relaxed_in": "r²SCAN", "starting_structure": "a measured one from the Crystallography Open Database"}, "notes_on_the_results": {"notes": ["The crystal was relaxed again in BEEF-vdW, without spin, as its ground state had no moments, and its volume grew by 0.6%.", "Formation energy: −0.531 eV per atom, with a spread of 0.237, from hcp Ti (space group P6_3/mmc) and Si (space group Fd-3m)."], "on_the_method": {"uncertainty_of_the_calculation": {"formation energy": "0.24 eV per atom"}}}, "run_times": {"this_calculation": ["VASP, BEEF-vdW single point, 2 runs (6 atoms): 21 s (63 k-points, light settings) and 50 s (576 k-points) on 16 vCPUs.", "The learned potential PET-OMat, finite-difference Hessian to precondition DFT's relaxation, 2 runs (6 atoms): 9 to 10 s each on 4 vCPUs (Intel Xeon).", "VASP, BEEF-vdW relaxation, 2 runs (6 atoms): 1.7 min (240 k-points, 4 steps) and 2.0 min (576 k-points, 3 steps) on 16 vCPUs.", "VASP, BEEF-vdW single point with its error ensemble, 3 runs: from 25 s (2 atoms, 8×8×8 k-mesh) to 77 s (6 atoms, 576 k-points) on 16 vCPUs (AMD EPYC), summing to 2.2 min.", "Together these used 1.9 vCPU-hours."]}}